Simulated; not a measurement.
{"formula": "Sr2Pt4AgSn3", "space_group": "P-4m2", "property": "Bader charges", "method": {"name": "r²SCAN, with Bader's analysis of the density", "program": "our DFT code", "known_error": "In our tests on over 100 crystals, our DFT code's and VASP's mean charges of an element differed by 0.01 e in the median, and by about 0.3 e at most, in perchlorates, where our DFT code's match a calculation with all the electrons."}, "notes": ["Sites are numbered by element in the order of the structure's list, and are given only where an element's atoms differ by 0.05 e or more.", "A Bader charge is not an oxidation state: in a salt it's usually smaller, and in an alloy it also counts how the atoms share the space.", "Our own script averages the atoms' charges, and gives any maximum of the density on a bond between two like atoms of a non-metal or metalloid to those atoms.", "Electrons between the atoms, as in an electride, count as an atom's unless the density has a maximum there.", "The values leave out spin–orbit coupling."], "values": {"mean_charges_e": {"Sr": 1.46, "Pt": -1.13, "Ag": -0.05, "Sn": 0.55}, "charges_of_unlike_sites_e": {"Pt1": -1.03, "Pt2": -1.03, "Pt3": -1.23, "Sn1": 0.45, "Sn2": 0.59}, "mean_basin_volumes_Å3": {"Sr": 19.1, "Pt": 26.8, "Ag": 20.0, "Sn": 20.9}}, "structure": {"cell": {"a": 4.57, "c": 10.914}, "sites": [["Sr", "2g", 0, 0.5, 0.2522], ["Pt", "1a", 0, 0, 0], ["Pt", "1b", 0.5, 0.5, 0], ["Pt", "2g", 0, 0.5, 0.6358], ["Ag", "1c", 0.5, 0.5, 0.5], ["Sn", "1d", 0, 0, 0.5], ["Sn", "2g", 0, 0.5, 0.8749]], "relaxed_in": "r²SCAN", "starting_structure": "a calculated one from the Alexandria database"}, "ground_state": {"method": "r²SCAN", "program": "our DFT code", "energy_above_hull_meV_per_atom": 41, "magnetic_order": "none"}, "run_times": {"this_property": ["Our DFT code, r²SCAN single point with Bader charges (10 atoms, 384 k-points): 43 s on 4 vCPUs (AMD EPYC)."]}}